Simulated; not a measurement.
{"formula": "C6H3Cl3O", "space_group": "P2_1/c", "property": "orbital make-up of the electronic states", "method": {"name": "r²SCAN+rVV10, with Löwdin's projections of the states", "program": "our DFT code", "known_error": "In our tests on 61 crystals, our DFT code and VASP agreed within 0.05 eV on a centre and 1 point on a share nine times in ten, but another choice of orbitals often changes a share by 10 to 60% of itself, and typically moves a centre by 0.1 eV, or by 0.3 for an early metal's d and 0.7 for a metal's p."}, "notes": ["Our DFT code projects the states on free atoms' orbitals, made orthogonal by Löwdin's method, and our own script averages over energy, so counts and shares are approximate.", "A shell's centre is the mean energy of the middle 80% of its filled states, over all its element's atoms, and its marks are the means around their 10% and 90% points. Its count includes its share of the bonds, so a formally empty shell has one too.", "Energies are from the valence-band top, and states are counted down to −12 eV. A shell may have gaps between its marks, so its centre is a mean and needn't be a level. Weight in a distant band can pull a mark far out, and the centre too.", "The shares of the highest filled and the lowest empty state are means over any states that are degenerate with them. Those within 0.3 eV can differ, since a flatter band nearby can outweigh that state.", "The rest of the states lies in shells that aren't named, such as most elements' outer s, or in no orbital, as between the atoms.", "The remaining notes are on the crystal's structure and ground state.", "In a crystal of molecules, the gap in r²SCAN+rVV10 was typically 35 to 45% narrower than by G₀W₀ in our tests."], "caution": "Some of these results are doubtful; see the notes after them.", "structure": {"cell": {"a": 3.706, "b": 15.555, "c": 11.969, "beta": 93.78}, "sites": [["C", "4e", -0.0015, 0.235, 0.1007], ["C", "4e", 0.0212, 0.0924, 0.1839], ["C", "4e", 0.0747, 0.6469, 0.4048], ["C", "4e", 0.1837, 0.2339, 0.698], ["C", "4e", 0.1961, 0.1271, 0.2796], ["C", "4e", 0.2834, 0.2136, 0.2882], ["H", "4e", 0.0386, 0.5244, 0.3225], ["H", "4e", 0.0249, 0.6565, 0.9726], ["H", "4e", 0.4281, 0.2394, 0.3621], ["O", "4e", 0.11, 0.7149, 0.9864], ["Cl", "4e", 0.2838, 0.6068, 0.5268], ["Cl", "4e", 0.2977, 0.1259, 0.7006], ["Cl", "4e", 0.3162, 0.0595, 0.3919]], "relaxed_in": "r²SCAN+rVV10", "starting_structure": "a measured one from the Crystallography Open Database"}, "values": {"filled_shells": {"C 2p": {"electrons_per_atom": 2.6, "centre_eV": -5.29, "lower_mark_eV": -9.7, "upper_mark_eV": -0.7}, "H 1s": {"electrons_per_atom": 0.6, "centre_eV": -6.56, "lower_mark_eV": -10.0, "upper_mark_eV": -3.9}, "O 2p": {"electrons_per_atom": 4.6, "centre_eV": -5.41, "lower_mark_eV": -9.8, "upper_mark_eV": -2.0}, "Cl 3p": {"electrons_per_atom": 5.1, "centre_eV": -3.47, "lower_mark_eV": -6.7, "upper_mark_eV": -1.6}}, "shares_within_0.3_eV_of_the_valence_band_top_percent": {"C 2p": 60, "Cl 3p": 22, "O 2p": 17, "the rest": 1}, "shares_within_0.3_eV_of_the_conduction_band_bottom_percent": {"C 2p": 83, "Cl 3p": 6, "H 1s": 1, "the rest": 10}, "shares_of_the_highest_filled_state_percent": {"C 2p": 62, "Cl 3p": 20, "O 2p": 17, "the rest": 1}, "shares_of_the_lowest_empty_state_percent": {"C 2p": 81, "Cl 3p": 6, "H 1s": 1, "the rest": 12}}, "ground_state": {"method": "r²SCAN+rVV10", "program": "our DFT code", "energy_above_hull_meV_per_atom": 211, "magnetic_order": "none"}, "notes_on_the_results": {"notes": ["What a shell has below the lowest energy that is counted, as in the 2s bands of N, O and F, is left out, so its count can be short. That limit may run through a band here, so the marks and centres of H 1s may depend on it.", "The remaining notes are on the crystal's structure and ground state.", "Its volume ends 5% smaller than in the measured structure from which it began. The calculation leaves out thermal and zero-point expansion."]}, "run_times": {"this_property": ["Our DFT code, r²SCAN+rVV10 single point with density of states (52 atoms, 63 k-points, 300-point k-mesh for the density of states): 3.1 min on 16 vCPUs (Intel Xeon)."]}}